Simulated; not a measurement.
{"formula": "Ca3Al2O6", "space_group": "I4/mmm", "property": "point defect", "of": {"defect": "Si on Al's site"}, "method": {"name": "DD-RSH-CAM supercell at one k-point, with the atoms held where r²SCAN left them after a search in PBEsol, and corrected for its size", "program": "VASP 6.6.1, with our DFT code for the band gap and the permittivities, and pydefect 0.10.1 for the correction", "known_error": "Seventeen donors' levels were 0.19 eV from measured ones on average, but the six deeper than 0.1 eV were 0.4 off and the worst 1.7."}, "notes": ["Charges from +1 to −1 were calculated, in a supercell of 99 atoms whose images lie 11.0 Å apart. There, at one mean-value k-point, away from Γ, VASP relaxed eleven defect structures with PBEsol, and then, with r²SCAN, the best at each charge that the defect held. A relaxation stops, often at its first step in the second functional, once it is predicted to gain under 4 meV more in the first or 8 meV in the second, and that gain is counted. One that runs out of steps may have up to 50 meV left. The size correction (after Kumagai and Oba) uses a static permittivity of 12.1 to 17.3 by axis.", "Only the nearest neighbours are listed, so longer bonds may be left out.", "In our tests on nine oxides of Zn, Cd or main-group metals, DD-RSH-CAM's gap was always wider than the measured one, by 0.7 eV on average. So this gap may be too wide, and levels may lie nearer one edge or both than is given.", "The remaining notes are on the crystal's structure and ground state.", "The gap in r²SCAN is typically 20 to 30% too narrow, by our tests."], "caution": "Some of these results are doubtful; see the notes after them.", "structure": {"cell": {"a": 3.655, "c": 18.892}, "sites": [["Ca", "2a", 0, 0, 0], ["Ca", "4e", 0, 0, 0.1829], ["Al", "4e", 0, 0, 0.3975], ["O", "4e", 0, 0, 0.3031], ["O", "8g", 0, 0.5, 0.0832]], "relaxed_in": "r²SCAN", "starting_structure": "a calculated one from the Open Quantum Materials Database"}, "values": {"host_band_gap_eV": 5.88, "stable_charges": null, "transition_levels": [{"charges": "+1/-1", "above_valence_band_eV": null, "below_conduction_band_eV": null}]}, "ground_state": {"method": "r²SCAN", "program": "our DFT code", "energy_above_hull_meV_per_atom": 42, "magnetic_order": "none"}, "notes_on_the_results": {"notes": ["VASP then ran DD-RSH-CAM on two of the defect's structures and on the perfect cell, with the atoms held. Those are the states that were stable in r²SCAN or might become so, and the hybrid hasn't tested any other charge. The valence-band top is the perfect cell's highest level, moved by r²SCAN's step from its k-point to the true top, and the gap of 5.9 eV is DD-RSH-CAM's by our DFT code. DD-RSH-CAM's share of exact exchange falls from 100% at short range to 30% at long range, which is the inverse of the crystal's electronic permittivity, and is half way between at 0.3 Å.", "As the Fermi level rises through the gap, the defect's charge seems to go from +1 to −1. (+1/−1) isn't settled: at a charge of 0, the search for a trapped electron found only one that has at most a quarter of its orbital on any one atom, and whose depth this method can't give. Such a carrier can still be a small polaron that one atom shares with its neighbours. By r²SCAN or r²SCAN+rVV10, with the self-interaction taken out, most that we examined had over two thirds of their orbital on seven atoms. Whatever that state's energy, the charges +1 and −1 cross 4.94 eV above the valence-band top and 0.95 eV below the conduction-band bottom, so the donor level is at least that deep. The charge of −1 may not be stable at all, since the state at a charge of 0 may lie lower.", "Counting from the valence-band top, the study from r²SCAN's energies, in HSE06's gap of 4.2 eV, has (+1/−1) unsettled at 3.60 eV. Not all of that study's levels are settled.", "At a charge of +1, it has 5 O at 1.67 to 1.77 Å, where Al had 5 O at 1.78 to 1.86 Å. At a charge of −1, it has 5 O at 1.85 Å, where Al had 5 O at 1.78 to 1.86 Å, and lies 0.3 Å off the site."]}, "run_times": {"this_property": ["Our DFT code, r²SCAN DFPT permittivity and Born charges with their ground state (11 atoms, 100 k-points, further k-points of its own for the field's response): 18 s on 4 vCPUs (Intel Xeon 6975P-C).", "Our DFT code, RPA@r²SCAN dielectric matrix at one q-point with its ground state (11 atoms, 9 k-points, 1,132 empty bands, 150 eV screening cutoff): 18 s on 16 vCPUs (Intel Xeon).", "Our DFT code, DD-RSH-CAM single point (11 atoms, 49 k-points): 20 s on 16 vCPUs (AMD EPYC).", "Our DFT code, DD-RSH-CAM's screened stand-in single point with band energies (11 atoms, 49 k-points, bands at 1 k-point): 11 s on 16 vCPUs (AMD EPYC).", "Our DFT code, r²SCAN single point (11 atoms, 100 k-points): 6 s on 4 vCPUs (Intel Xeon Platinum 8488C).", "Our DFT code, HSE06 single point with band energies (11 atoms, 49 k-points, bands at 1 k-point): 10 s on 16 vCPUs (AMD EPYC).", "Our DFT code, r²SCAN single point with band energies (11 atoms, 144 k-points, bands at 4 k-points): 5 s on 4 vCPUs (Intel Xeon 6975P-C).", "Our DFT code, r²SCAN DFPT Γ-point phonons, permittivity and Born charges with their ground state (11 atoms, 100 k-points, further k-points of its own for the field's response): 15 s on 16 vCPUs (AMD EPYC).", "pydefect, finite-size charge corrections, 16 runs: 1 to 4 s each on 4 vCPUs, summing to 41 s.", "Its runs, timed or not, include those on the perfect crystal, and the semilocal search for the defect's structures."]}}